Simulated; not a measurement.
{"material": "amorphous Si₀.₉Al₀.₁O₀.₇₈N₀.₇₈ on 4H-SiC", "family": "amorphous insulators on GaN and silicon carbide", "design": {"channel": "4H-SiC", "host": "Si", "guest": "Al", "share": 0.1, "nitrogen": 0.5}, "what": "band alignment of amorphous Si₀.₉Al₀.₁O₀.₇₈N₀.₇₈ on 4H-SiC(0001)", "method": "The line-up is the mean of 10 stacks in r²SCAN, and the insulator's edges are the median of 6 vibrating cells in dielectric-dependent PBE0. All were quenched with the learned potential PET-MAD. The channel's edges are HSE06's, with spin–orbit coupling. The code is our DFT code, but for the channel's lattice and spin–orbit shift and the permittivity, which are VASP's. The interfaces are abrupt, with no interlayer. A stack has a gap if r²SCAN gives it over 0.3 eV at its one k-point. The others are averaged in, and the barriers are unsound if they are the majority. The optical permittivity is from r²SCAN in VASP.", "check_against_measurements": {"summary": "Barriers for holes were compared with 18 photoemission values from three groups, mostly of simple oxides on GaN. A change of insulator within one group's values was 0.63 eV off, against 1.03 eV for predicting no change, but among the metal oxides alone it was hardly better than predicting no change. Barriers for electrons failed the same check (1.6 eV off, no better than no change), and oxynitrides, the interface's own dipole and the other properties are unchecked.", "properties": {"barrier for holes": {"bar": "missed, with an error in a change of 0.63 eV, where 0.5 was allowed and predicting no change gives 1.03", "least_change_taken_as_resolved": "0.65 eV"}}, "failed": {"barrier for electrons": "an error in a change of 1.63 eV, against a bar of 0.50 and 1.60 for predicting no change"}}, "known_limit": "Against 12 measured cases on GaN and SiC, ten of this method's conduction edges were within about 0.8 eV, as often high as low. MgO's was about 3 eV too low, and that of an oxide of Al and Ti 1.5 eV too high. So a change in the barrier for electrons between insulators was no better than predicting none.", "caveats": ["By our own rule, a cell is partly crystallised if its cations' strongest Bragg peak is over half a perfect crystal's. Glassy ones have 0.15 to 0.4 of it, and some lie between.", "The hybrid's gaps of these glasses can miss those of real films by about 2 eV either way. Silica's is 9.9 eV against a measured 8.9 (Afanas'ev and Stesmans, 2000), and MgO's barriers on GaN are 2.3 eV for holes and 0.1 for electrons, against a measured 1.2 and 2.8 (Supardan and colleagues, 2019)."], "against_photoemission": "This very pair wasn't compared. In the check's SiO₂ on 4H-SiC, the insulator's conduction edge over the channel's valence edge is 0.13 eV above one group's measured value, and the barrier for holes is 0.88 eV above one group's measured value. Nitrogen moves the valence edge, and this design may miss by another amount.", "percent_of_stacks_with_a_gap": 70.0, "channel_gap_ev": 3.137, "values": {"electron_barrier_ev": 2.324, "hole_barrier_ev": 0.808, "insulator_gap_ev": 6.268, "density_g_cm3": 2.574, "optical_permittivity": 2.956}, "standard_errors_of_sampling": {"electron_barrier_ev": 0.259, "hole_barrier_ev": 0.263, "insulator_gap_ev": 0.127, "density_g_cm3": 0.025, "optical_permittivity": 0.014}, "partly_crystallised_but_counted_with_the_rest": {"stacks": "0 of 10", "cells_of_the_glass": "0 of 6"}, "definitions": "The barrier for holes is the channel's valence edge less the insulator's, and that for electrons is the insulator's conduction edge less the channel's. By our own rule, the glass's valence edge passes over one filled level for every 20 anions, which in oxides usually puts it 0.2 to 0.7 eV under the highest, and with nitrogen can put it further. Its conduction edge passes over up to as many empty levels that are spread over fewer than ten atoms.", "run_times": ["r²SCAN and HSE06 on the channel's crystal in our DFT code (8 atoms): 8 s on 16 vCPUs (Intel Xeon).", "melt, quench and vibrations of the glass with PET-MAD, 6 runs (128 atoms): 2,176 to 3,354 s each on 4 vCPUs (AMD EPYC).", "r²SCAN relaxation of the glass in our DFT code, 6 runs (128 atoms): 141 to 323 s each on 16 vCPUs (Intel Xeon).", "levels of the glass in our DFT code, once with HSE06 and twice with dielectric-dependent PBE0, 6 runs (128 atoms): 265 to 355 s each on 16 vCPUs (Intel Xeon).", "melt and quench of the insulator on the channel with PET-MAD, 10 runs (303 atoms): 710 to 3,395 s each on 16 vCPUs (AMD EPYC, Intel Xeon).", "r²SCAN relaxation of the stack in our DFT code, 10 runs (399 atoms): 198 to 511 s each on 16 vCPUs (Intel Xeon)."]}